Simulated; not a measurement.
{"formula": "Y4AsTe2Se", "space_group": "P2/m", "property": "surface energy and work function", "of": {"face": "(1 0 -1)", "terminations": ["Y, with TeSe at 0.17 Å beneath it as cut", "Y, with AsTe at 0.10 Å beneath it as cut"]}, "method": {"name": "r²SCAN+rVV10 on a slab", "program": "our DFT code", "known_error": "In our r²SCAN tests, work functions were 0.2 eV too low on average and up to 0.7 (37 faces of 16 crystals), and five elements' mean surface energies within 21% of measurement; compounds' are untested."}, "notes": ["The surface stress is rough: in our test on one face of a metal, it went from 0.8 to 1.9 N/m with the mesh and the thickness.", "The cut breaks 5.6 Y–Te (3.10 to 3.16 Å), 2.8 Y–As (2.81 Å) and 2.8 Y–Se (2.88 Å) bonds per nm², for the two new faces together.", "The slab's two sides differ, so its energy and stress are their means, and any pair of numbers is in the order of the terminations.", "The slab is bare and stoichiometric. A learned potential (PET-OMat) chose its cut and starting positions, from which r²SCAN+rVV10 relaxed it, with its middle held. A reconstruction may have been missed, and no other thickness was tried.", "The values leave out spin–orbit coupling."], "values": {"mean_surface_energy_J_per_m2": 0.72, "work_function_eV": [2.7, 3.06], "mean_tensile_surface_stress_averaged_over_directions_N_per_m": 1.5, "outer_atoms_move_out_from_slab_middle_A": [{"Y": -0.35}, {"Y": -0.21}]}, "structure": {"cell": {"a": 7.226, "b": 4.181, "c": 7.419, "beta": 109.01}, "sites": [["Y", "2m", 0.255, 0, 0.7829], ["Y", "2n", 0.2332, 0.5, 0.216], ["As", "1a", 0, 0, 0], ["Te", "1f", 0, 0.5, 0.5], ["Te", "1g", 0.5, 0, 0.5], ["Se", "1e", 0.5, 0.5, 0]], "relaxed_in": "r²SCAN+rVV10", "starting_structure": "a calculated one from the Alexandria database", "slab": {"atoms": 24, "thickness_A": 17.9, "surface_cell": {"a": 4.18, "b": 8.5, "gamma": 90.0}}}, "ground_state": {"method": "r²SCAN+rVV10", "program": "our DFT code", "energy_above_hull_meV_per_atom": 18, "magnetic_order": "none"}, "repeats": [{"of": "a slab", "report": ["VASP repeated this slab, with its atoms where our DFT code left them. Its figures, with our DFT code's in brackets, are: surface energy 0.72 J/m² (0.72 J/m²); surface stress 1.5 N/m (1.5 N/m); work function 2.69 and 3.05 eV (2.70 and 3.06 eV).", "Its runs were for 2 slabs together."]}], "run_times": {"this_property": ["The learned potential PET-OMat, first guess at the structure, which DFT may not use (8 atoms): 13 s on 4 vCPUs (AMD EPYC).", "The learned potential PET-OMat, screening and relaxations of candidate slabs, 3 runs (at most 112 atoms): from 26 s (1 face) to 1.8 min (13 faces) on 16 vCPUs (Intel Xeon), summing to 2.8 min.", "Our DFT code, r²SCAN+rVV10 relaxation in a fixed cell, 3 runs (cell with vacuum): from 43 s (24 atoms, 45 k-points, 4 steps) to 79 s (32 atoms, 25 k-points, 4 steps) on 16 vCPUs, summing to 2.9 min.", "Our DFT code, r²SCAN+rVV10 single point, 6 runs: from 26 s (8 atoms, 1,001 k-points) to 52 s (32 atoms, 56 k-points, cell with vacuum) on 16 vCPUs, summing to 4.2 min.", "Together these used 2.6 vCPU-hours.", "These runs were for 3 cuts of its faces together."]}}